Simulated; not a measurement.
{"formula": "TaCrSi4", "space_group": "C2/m", "property": "plasma frequency and Fermi velocity", "method": {"name": "r²SCAN", "program": "The DFT code and BoltzTraP2 26.3.1", "known_error": "In our tests on 28 metals, its plasma frequencies missed the measured ones by 13% in the median and were mostly too high, most of all in the magnets Fe and FeSn, at 1.7 and 2.6 times the measured."}, "notes": ["BoltzTraP2 interpolated the bands from 853 irreducible k-points. The sums over the Fermi surface are at 300 K, without spin–orbit coupling. The plasma frequency is Drude's, unscreened. All electrons are taken to have one mean free path λ, which isn't calculated. Correlations that make electrons heavier are left out.", "The remaining notes are on the crystal's structure and ground state.", "r²SCAN puts the magnetic metals Cr, Fe and Co too low in energy beside many of their compounds, so one that has been made can seem unstable, most of all where that element is among its competing phases."], "values": {"plasma_frequency_eV": 3.8, "rms_fermi_velocity_1e5_m_per_s": 4.83, "resistivity_times_mean_free_path_1e-16_ohm_m2": 17.3, "lowest_plasma_frequency_eV": 2.71, "highest_plasma_frequency_eV": 4.78, "resistivity_times_mean_free_path_along_best_axis_1e-16_ohm_m2": 12.4, "resistivity_times_mean_free_path_along_worst_axis_1e-16_ohm_m2": 29.3}, "structure": {"cell": {"a": 8.44, "b": 3.147, "c": 6.391, "beta": 111.92}, "sites": [["Ta", "2a", 0, 0, 0], ["Cr", "2c", 0, 0, 0.5], ["Si", "4i", 0.3367, 0, 0.1856], ["Si", "4i", 0.3359, 0, 0.6547]], "relaxed_in": "r²SCAN", "starting_structure": "a calculated one from the Alexandria database"}, "ground_state": {"method": "r²SCAN", "program": "dft", "energy_above_hull_meV_per_atom": 102, "magnetic_order": "none"}, "notes_on_the_results": {"notes": ["The plasma frequency is 4.78 eV along b, 3.62 at 6° from c and 2.71 at 6° from the normal to the bc plane, with a root mean square of 3.80. On their own k-mesh, these sums have 0.31 states per eV and atom at the Fermi level.", "The resistivity times λ is 12.4 × 10⁻¹⁶ Ω m² along b, 17.0 at 8° from c and 29.3 at 8° from the normal to the bc plane, with a harmonic mean of 17.3."]}, "run_times": {"this_property": ["r²SCAN single point with band energies (6 atoms, 648 k-points, bands at 262 k-points): 10 s on 4 vCPUs (AMD EPYC).", "r²SCAN single point with band energies, 2 runs (6 atoms, 648 k-points): 7 s (bands at 320 k-points) and 9 s (bands at 853 k-points) on 16 vCPUs (AMD EPYC).", "BoltzTraP2, band interpolation and Boltzmann transport, 2 runs (6 atoms): 6 s (4 bands, 262 irreducible k-points) and 7 s (5 bands, 853 irreducible k-points) on 4 vCPUs (AMD EPYC).", "Together these used 5.8 vCPU-minutes."]}}